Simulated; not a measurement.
{"formula": "La2SiO4Se", "space_group": "Pbcm", "property": "point defect", "of": {"defect": "F on Se's site"}, "method": {"name": "r²SCAN supercell at one k-point, searched from several starting structures in PBEsol, corrected for its size, and set against HSE06's band edges", "program": "VASP 6.6.1, with our DFT code for the band edges and the permittivity, and pydefect 0.10.1 for the correction"}, "notes": ["Charges from +1 to −1 were calculated, in a supercell of 64 atoms whose images lie 9.7 Å apart. There, at one mean-value k-point, away from Γ, VASP relaxed twelve defect structures with PBEsol, and then, with r²SCAN, the best at each charge that the defect held. A relaxation stops, often at its first step in the second functional, once it is predicted to gain under 4 meV more in the first or 8 meV in the second, and that gain is counted. One that runs out of steps may have up to 50 meV left. The size correction (after Kumagai and Oba) uses a static permittivity of 16 to 32 by axis.", "The remaining notes are on the crystal's structure and ground state.", "The gap in r²SCAN is typically 20 to 30% too narrow, by our tests."], "caution": "Some of these results are doubtful; see the notes after them.", "values": {"host_band_gap_eV": 3.75, "stable_charges": [1, 0], "further_charges_may_be_stable": true, "transition_levels": [{"charges": "+1/0", "above_valence_band_eV": null, "below_conduction_band_eV": null}], "formation_energy_with_fermi_level_at_valence_band_top_eV": {"+1": -1.41, "0": null}, "formation_energy_with_fermi_level_in_mid_gap_eV": 0.47, "growth_for_these_energies": {"favours_the_defect": "most", "chemical_potentials_from_elements_at_0_K_eV": {"F": -5.3, "Se": -2.7}, "in_equilibrium_with": ["elemental Si", "solid LaOF from the Materials Project", "solid La₂SiO₅ from the Materials Project", "solid La₃Si₂O₈F (structure by analogy)"]}, "unpaired_electrons": {"+1": 0, "0": 1}}, "structure": {"cell": {"a": 6.303, "b": 7.346, "c": 11.221}, "sites": [["La", "4c", 0.1067, 0.25, 0], ["La", "4d", 0.3754, 0.5381, 0.25], ["Si", "4c", 0.6114, 0.25, 0], ["O", "8e", 0.2341, 0.5789, 0.0325], ["O", "8e", 0.4529, 0.2313, 0.6154], ["Se", "4d", 0.0803, 0.8989, 0.25]], "relaxed_in": "r²SCAN", "starting_structure": "a calculated one from the Materials Project"}, "ground_state": {"method": "r²SCAN", "program": "our DFT code", "energy_above_hull_meV_per_atom": 0, "magnetic_order": "none"}, "notes_on_the_results": {"notes": ["Aligned by the mean electrostatic potential, HSE06's valence-band top lies 0.29 eV below r²SCAN's, and its conduction-band bottom 0.53 eV above r²SCAN's, whose gap is 2.93 eV with the supercell's settings. Unless it is said below, a deep level stays put while those edges move, so its depth changes by that edge's shift.", "The charges' crossing (+1/−1) lies 3.18 eV above the valence-band top.", "At a charge of +1, it has 3 La at 2.36 to 3.43 Å, 5 O at 2.82 to 3.39 Å and 1 Si at 3.75 Å, where Se had 5 La at 3.05 to 3.58 Å, 8 O at 3.32 to 3.52 Å and 2 Si at 3.58 Å (of which 2 La are now 3.84 to 4.69 Å away, 1 Si is now 4.28 Å away and 4 O are now 3.88 to 4.28 Å away), and lies 1.0 Å off the site. At a charge of −1, it has 2 La at 2.28 to 2.37 Å, 4 O at 2.70 to 3.11 Å and 1 Si at 3.52 Å, where Se had 5 La at 3.05 to 3.58 Å, 8 O at 3.32 to 3.52 Å and 2 Si at 3.58 Å (of which 3 La are now 3.67 to 4.64 Å away, 1 Si is now 4.59 Å away and 5 O are now 3.82 to 4.49 Å away), and lies 1.2 Å off the site. At a charge of 0 the defect has the localised electron. 98% of its orbital is on one La. The La's 6 bonds to O, of 2.46 to 2.63 Å, lengthen by between 0.07 and 0.16 Å, and its 2 bonds to Se, of 3.07 to 3.57 Å, lengthen by 0.17 Å. Farther out, one F at 3.84 Å moves most, by 0.72 Å.", "The following capture's numbers are only for information, and aren't settled, since the energy of one of its two charges isn't. At a charge of 0 the defect can capture a hole from the valence-band top, which frees 2.92 eV. The atoms then move, by 6.1 amu^½ Å in mass-weighted distance, and give 0.86 eV to phonons, so the emission peaks at 2.06 eV. Of that relaxation, 0.32 eV is the correction for the cell's size, mostly for the ions' polarisation beyond it. The motion and its forces are only those within the cell. By the forces that set off that motion, the phonons' mean energy is 55 meV, and so the Huang–Rhys factor is 16. That makes the band 0.51 eV wide at half its height in the cold, and 0.58 eV at 300 K. The two states' parabolas cross 1.2 eV up, which is the classical barrier to capture without light. Any error in HSE06's gap passes into these energies.", "Much of the conduction-band bottom lies on La, whose 4f levels r²SCAN misplaces, so the defect's levels are less sure than usual.", "At a charge of 0 the electron settles on La, whose empty 4f levels r²SCAN puts too low, so that charge's energy and levels aren't settled. Whether a charge more negative than 0 is stable isn't known, since that turns on an energy that this method can't give.", "These numbers aren't settled, and are only for information. With the Fermi level at the valence-band top, the formation energy came out at 1.51 eV at a charge of 0 and 4.96 eV at −1. A localised carrier's energy is from an orbital of the distorted cell without it, and moves with its band edge from r²SCAN to HSE06. Counted from the valence-band top, the runs put the level (+1/0) at 2.92 eV and the level (0/−1) at 3.44 eV.", "F₂ and O₂ are taken as no richer than at 1000 K and 1 bar, and all else is at 0 K. With the Fermi level less than 1.41 eV above the valence-band top its energy is below zero, so it would form until it had pushed the Fermi level back.", "Only the nearest neighbours are listed, so longer bonds may be left out. HSE06 often makes so wide a gap too narrow, by a few tenths of an eV or, in the widest, by over 2 eV, so levels may lie further from one edge or both than is given, and one just inside the true gap may be missed. The edges' error also passes into the formation energies of charged states, and of those with a shallow or localised carrier."], "on_the_method": {"known_error": "Twenty donors' levels were 0.15 eV from measured ones on average, but the seven deeper than 0.1 eV were 0.4 off and the worst 1.4; formation energies were 0.5 eV off for Schottky and Frenkel pairs, nearly all in halides, and a like calculation of neutral oxygen vacancies was 0.8 eV off."}}, "run_times": {"this_property": ["Our DFT code, r²SCAN single point (32 atoms, 16 k-points): 63 s on 4 vCPUs (AMD EPYC 7R43).", "Our DFT code, HSE06 single point (32 atoms, 16 k-points): 3.7 min on 16 vCPUs (Intel Xeon).", "Our DFT code, r²SCAN single point with band energies (32 atoms, 54 k-points, bands at 4 k-points): 17 s on 16 vCPUs (Intel Xeon).", "Our DFT code, r²SCAN DFPT Γ-point phonons, permittivity and Born charges with their ground state (32 atoms, 36 k-points, further k-points of its own for the field's response): 3.6 min on 16 vCPUs (AMD EPYC).", "pydefect, finite-size charge corrections, 22 runs: 2 to 5 s each on 4 vCPUs, summing to 63 s.", "Its runs, timed or not, include those on the perfect crystal, and any on an element, but not those behind its hull of competing phases."]}}